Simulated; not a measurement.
{"formula": "C22H32N12O10Zn", "space_group": "P-1", "property": "orbital make-up of the electronic states", "method": {"name": "r²SCAN+rVV10, with Löwdin's projections of the states", "program": "our DFT code", "known_error": "In our tests on 61 crystals, our DFT code and VASP agreed within 0.05 eV on a centre and 1 point on a share nine times in ten, but another choice of orbitals often changes a share by 10 to 60% of itself, and typically moves a centre by 0.1 eV, or by 0.3 for an early metal's d and 0.7 for a metal's p."}, "notes": ["Our DFT code projects the states on free atoms' orbitals, made orthogonal by Löwdin's method, and our own script averages over energy, so counts and shares are approximate.", "A shell's centre is the mean energy of the middle 80% of its filled states, over all its element's atoms, and its marks are the means around their 10% and 90% points. Its count includes its share of the bonds, so a formally empty shell has one too.", "In our tests against measurement (in arXiv:1505.05245 and arXiv:2007.11150), r²SCAN put the d states of Zn and Cd 1.6 to 3.2 eV too high.", "Energies are from the valence-band top, and states are counted down to −12 eV, or −17 for Zn 3d. A shell may have gaps between its marks, so its centre is a mean and needn't be a level. Weight in a distant band can pull a mark far out, and the centre too.", "The shares of the highest filled and the lowest empty state are means over any states that are degenerate with them. Those within 0.3 eV can differ, since a flatter band nearby can outweigh that state.", "The rest of the states lies in shells that aren't named, such as most elements' outer s, or in no orbital, as between the atoms. Most metals' empty p shells aren't projected on, so their neighbours' counts and shares take in part of that weight.", "The remaining notes are on the crystal's structure and ground state.", "In a crystal of molecules, the gap in r²SCAN+rVV10 was typically 35 to 45% narrower than by G₀W₀ in our tests."], "caution": "Some of these results are doubtful; see the notes after them.", "values": {"filled_shells": {"Zn 3d": {"electrons_per_atom": 10.0, "centre_eV": -3.74, "lower_mark_eV": -5.5, "upper_mark_eV": -1.6}, "C 2p": {"electrons_per_atom": 2.6, "centre_eV": -5.35, "lower_mark_eV": -9.9, "upper_mark_eV": -1.3}, "O 2p": {"electrons_per_atom": 4.9, "centre_eV": -3.8, "lower_mark_eV": -7.6, "upper_mark_eV": -1.1}, "N 2p": {"electrons_per_atom": 3.3, "centre_eV": -4.41, "lower_mark_eV": -10.0, "upper_mark_eV": -0.9}, "H 1s": {"electrons_per_atom": 0.6, "centre_eV": -5.95, "lower_mark_eV": -9.4, "upper_mark_eV": -3.1}}, "shares_within_0.3_eV_of_the_valence_band_top_percent": {"N 2p": 46, "C 2p": 31, "O 2p": 19, "H 1s": 3, "the rest": 1}, "shares_within_0.3_eV_of_the_conduction_band_bottom_percent": {"C 2p": 68, "N 2p": 27, "H 1s": 1, "O 2p": 1, "the rest": 3}, "shares_of_the_highest_filled_state_percent": {"N 2p": 48, "C 2p": 31, "O 2p": 18, "H 1s": 2, "the rest": 1}, "shares_of_the_lowest_empty_state_percent": {"C 2p": 68, "N 2p": 27, "H 1s": 1, "O 2p": 1, "the rest": 3}}, "structure": {"cell": {"a": 8.368, "b": 8.742, "c": 10.787, "alpha": 110.33, "beta": 107.41, "gamma": 102.51}, "sites": [["Zn", "1a", 0, 0, 0], ["C", "2i", 0.0679, 0.2839, 0.4528], ["C", "2i", 0.1149, 0.4951, 0.887], ["C", "2i", 0.1831, 0.1688, 0.6241], ["C", "2i", 0.2556, 0.4598, 0.9639], ["C", "2i", 0.289, 0.6401, 0.8068], ["C", "2i", 0.3325, 0.1309, 0.6933], ["C", "2i", 0.3311, 0.7339, 0.4481], ["C", "2i", 0.362, 0.2633, 0.4976], ["C", "2i", 0.4226, 0.5168, 0.9599], ["C", "2i", 0.4362, 0.6067, 0.876], ["C", "2i", 0.4866, 0.1641, 0.6684], ["O", "2i", 0.0426, 0.1485, 0.6419], ["O", "2i", 0.072, 0.9245, 0.1674], ["O", "2i", 0.1219, 0.2662, 0.1551], ["O", "2i", 0.2405, 0.011, 0.9877], ["O", "2i", 0.3695, 0.3161, 0.4073], ["N", "2i", 0.1294, 0.5858, 0.8113], ["N", "2i", 0.2107, 0.2367, 0.5289], ["N", "2i", 0.3596, 0.0626, 0.7895], ["N", "2i", 0.396, 0.8827, 0.2522], ["N", "2i", 0.4787, 0.9441, 0.1799], ["N", "2i", 0.5036, 0.2299, 0.5734], ["H", "2i", -0.017, 0.4478, 0.8858], ["H", "2i", 0.0062, 0.8141, 0.6597], ["H", "2i", 0.0213, 0.7091, 0.4919], ["H", "2i", 0.0074, 0.898, 0.2238], ["H", "2i", 0.0311, 0.3124, 0.1789], ["H", "2i", 0.1263, 0.41, 0.4563], ["H", "2i", 0.1858, 0.9049, 0.2021], ["H", "2i", 0.2065, 0.2775, 0.2462], ["H", "2i", 0.2307, 0.3869, 0.0236], ["H", "2i", 0.2633, 0.8195, 0.4235], ["H", "2i", 0.2756, 0.0272, 0.912], ["H", "2i", 0.2432, 0.5981, 0.3762], ["H", "2i", 0.3002, 0.7162, 0.7468], ["H", "2i", 0.3364, 0.9904, 0.0524], ["H", "2i", 0.3649, 0.7577, 0.5603], ["H", "2i", 0.4396, 0.3443, 0.1332]], "relaxed_in": "r²SCAN+rVV10", "starting_structure": "a measured one from the Crystallography Open Database"}, "ground_state": {"method": "r²SCAN+rVV10", "program": "our DFT code", "energy_above_hull_meV_per_atom": 180, "magnetic_order": "none"}, "notes_on_the_results": {"notes": ["What a shell has below the lowest energy that is counted, as in the 2s bands of N, O and F, is left out, so its count can be short. That limit may run through a band here, so the marks and centres of N 2p may depend on it.", "The remaining notes are on the crystal's structure and ground state.", "Its volume ends 5% smaller than in the measured structure from which it began. The calculation leaves out thermal and zero-point expansion."]}, "run_times": {"this_property": ["Our DFT code, r²SCAN+rVV10 single point with density of states (77 atoms, 48 k-points, 336-point k-mesh for the density of states): 5.5 min on 16 vCPUs (Intel Xeon)."]}}